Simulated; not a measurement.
{"formula": "YAlO3", "space_group": "Imma", "property": "band gap under pressure", "method": {"name": "r²SCAN, from cells of slightly less and more volume with the shape and atoms relaxed, at 0 K", "program": "dft", "known_error": "In our tests of r²SCAN on nine mostly stiff crystals without moments, the gap's dE/d ln V was on average 1.0 eV from the measured one and its dE/dP 7 meV per GPa, though a soft crystal's error per GPa can be many times that."}, "notes": ["The remaining notes are on the crystal's structure and ground state.", "The gap in r²SCAN is typically 20 to 30% too narrow, by our tests."], "caution": "Some of these results are doubtful; see the notes after them.", "structure": {"cell": {"a": 5.203, "b": 7.416, "c": 5.243}, "sites": [["Y", "4e", 0, 0.25, 0.487], ["Al", "4a", 0, 0, 0], ["O", "4e", 0, 0.25, 0.9121], ["O", "8g", 0.25, 0.0483, 0.25]], "relaxed_in": "r²SCAN", "starting_structure": "a guess, made by putting other elements into another crystal's structure, and relaxing or resizing it with learned potentials"}, "values": {"gap_slope_with_pressure_meV_per_GPa": 2.2, "gap_slope_with_log_volume_eV": -0.45, "least_direct_gap_slope_with_log_volume_eV": -0.45, "hydrostatic_bulk_modulus_GPa": 205}, "measured": ["Measured on YAlO3 (Pnma): bulk modulus 192 GPa.", "Measured on YAlO3 (Pnma): bulk modulus 192 GPa (isothermal equation of state from diffraction to 8.8 GPa)."], "ground_state": {"method": "r²SCAN", "program": "dft", "energy_above_hull_meV_per_atom": 25, "band_gap_eV": 4.95, "magnetic_order": "none"}, "notes_on_the_results": {"notes": ["With 2% less and more volume (steps of 0.02 in ln V), and the shape and atoms relaxed, the pressure changes by +4.28 and −3.93 GPa, which is a bulk modulus of 205 GPa. Each 1% of volume changes a by 0.34%, b by 0.43% and c by 0.23%.", "The r²SCAN gap changes by +7 meV when squeezed and by −11 meV when stretched, so dE/d ln V is −0.45 eV and dE/dP is 2.2 meV per GPa.", "The gap stays direct, so the least direct gap has nearly the same slope.", "A slope of under 1 eV in the volume is within the method's error, so even its sign is unsure.", "The remaining notes are on the crystal's structure and ground state.", "The crystal lies 25 meV per atom above another structure of this formula, one from the Materials Project in space group Pnma."]}, "run_times": {"this_property": ["r²SCAN relaxation in a fixed cell, 6 runs (10 atoms, 7×7×7 k-mesh): from 6 s (1 step) to 10 s (4 steps) on 16 vCPUs (AMD EPYC), summing to 45 s.", "r²SCAN single point with band energies, 3 runs (10 atoms, 108 k-points): from 8 s (bands at 54 k-points) to 9 s (bands at 63 k-points) on 4 vCPUs (AMD EPYC), summing to 26 s.", "Together these used 14 vCPU-minutes."]}}